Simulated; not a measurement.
{"formula": "Ca3MnN3", "space_group": "Cmcm", "property": "electric field gradients and quadrupole couplings", "method": {"name": "r²SCAN", "program": "dft", "known_error": "In our tests on 74 crystals, none a known magnet or with a U, 83 quadrupole couplings lay typically 10% from the measured ones, but small ones can be far off, and in four salts with nearly degenerate d orbitals Fe's Mössbauer splittings were mostly 1.6 to 3 times too large."}, "notes": ["The gradients are for atoms at rest. Vzz is the tensor's principal value of largest size. A coupling is the size of eQVzz/h, for the isotope's tabulated quadrupole moment Q (Stone, IAEA, INDC(NDS)-0833, 2021). A site's number counts its element's sites in the structure's order.", "The gradients are those of the magnetic state, whose order, uneven filling of the orbitals or slight distortion can give a site a gradient or an asymmetry that the structure's symmetry forbids. Where it makes a site's atoms differ, the largest is given. An NQR line leaves out the hyperfine field of that order, which would split it.", "The remaining notes are on the crystal's structure and ground state.", "r²SCAN can choose the wrong magnetic order, or give one to a crystal that really has none."], "caution": "Some of these results are doubtful; see the notes after them.", "structure": {"cell": {"a": 8.337, "b": 10.183, "c": 5.012}, "sites": [["Ca", "4c", 0, 0.1078, 0.25], ["Ca", "8g", 0.2123, 0.384, 0.25], ["Mn", "4c", 0, 0.6995, 0.25], ["N", "4c", 0, 0.8745, 0.25], ["N", "8g", 0.1921, 0.6255, 0.25]], "relaxed_in": "r²SCAN", "starting_structure": "a calculated one from the Materials Project"}, "values": {"sites": {"Ca1": {"Vzz_1e21_V_per_m2": -3.28, "asymmetry": 0.45, "isotope": "43Ca", "quadrupole_coupling_size_MHz": 3.23, "highest_NQR_line_MHz": 0.678}, "Ca2": {"Vzz_1e21_V_per_m2": -3.25, "asymmetry": 0.84, "isotope": "43Ca", "quadrupole_coupling_size_MHz": 3.21, "highest_NQR_line_MHz": 0.635}, "Mn": {"Vzz_1e21_V_per_m2": 4.7, "asymmetry": 0.17, "Vzz_axis": "along b (towards a neighbouring N)", "isotope": "55Mn", "quadrupole_coupling_size_MHz": 37.5, "highest_NQR_line_MHz": 11.2}, "N1": {"Vzz_1e21_V_per_m2": 0.44, "asymmetry": 0.98, "isotope": "14N", "quadrupole_coupling_size_MHz": 0.216, "highest_NQR_line_MHz": 0.215}, "N2": {"Vzz_1e21_V_per_m2": 1.97, "asymmetry": 0.23, "isotope": "14N", "quadrupole_coupling_size_MHz": 0.973, "highest_NQR_line_MHz": 0.784}}}, "ground_state": {"method": "r²SCAN", "program": "dft", "energy_above_hull_meV_per_atom": 0, "magnetic_order": "antiferromagnetic"}, "notes_on_the_results": {"notes": ["By Löwdin's projections, Mn's d orbitals hold 5.55 electrons, and dxy + dx²−y² − (dxz + dyz)/2 − dz² is +0.45, with z along the axis of Vzz. These counts move charge from anions to cations, so they compare only between sites with like neighbours, and to about 0.03 electron. A positive imbalance makes Vzz more positive, but uneven p orbitals, which aren't counted, often outweigh it.", "Where the asymmetry is near 1, Vzz's sign and axis say little.", "The remaining notes are on the crystal's structure and ground state.", "Without a U, the gap in r²SCAN of a compound with moments on an open d shell can be several times too narrow."]}, "run_times": {"this_property": ["r²SCAN single point with electric field gradients (14 atoms, 192 k-points, spin-polarised): 21 s on 16 vCPUs (AMD EPYC).", "r²SCAN single point (14 atoms, 192 k-points, spin-polarised): 34 s on 16 vCPUs (Intel Xeon).", "Together these used 15 vCPU-minutes."]}}